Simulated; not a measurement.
{"formula": "Ag8Au4Ge", "space_group": "Pm", "property": "electric field gradients and quadrupole couplings", "method": {"name": "r²SCAN", "program": "dft", "known_error": "These runs use's own PAW data, which differ from the ground state's."}, "notes": ["The gradients are for atoms at rest. Vzz is the tensor's principal value of largest size. A coupling is the size of eQVzz/h, for the isotope's tabulated quadrupole moment Q (Stone, IAEA, INDC(NDS)-0833, 2021). A site's number counts its element's sites in the structure's order.", "Spin–orbit coupling is left out, which can move the gradients at and beside Au. In our tests it moved some heavy elements' by next to nothing, and Bi's in Bi₂Se₃ by over half."], "caution": "Some of these results are doubtful; see the notes after them.", "values": {"sites": {"Ag1": {"Vzz_1e21_V_per_m2": -2.71, "asymmetry": 0.68}, "Ag2": {"Vzz_1e21_V_per_m2": 1.67, "asymmetry": 0.77}, "Ag3": {"Vzz_1e21_V_per_m2": -2.5, "asymmetry": 0.96}, "Ag4": {"Vzz_1e21_V_per_m2": -2.36, "asymmetry": 0.57}, "Ag5": {"Vzz_1e21_V_per_m2": 1.64, "asymmetry": 0.74}, "Ag6": {"Vzz_1e21_V_per_m2": 2.42, "asymmetry": 0.51}, "Ag7": {"Vzz_1e21_V_per_m2": 2.81, "asymmetry": 0.4}, "Ag8": {"Vzz_1e21_V_per_m2": 1.59, "asymmetry": 0.62}, "Au1": {"Vzz_1e21_V_per_m2": -6.99, "asymmetry": 0.2, "Vzz_axis": "along b (towards a neighbouring Au)", "isotope": "197Au", "quadrupole_coupling_size_MHz": 92.5, "highest_NQR_line_MHz": 46.5}, "Au2": {"Vzz_1e21_V_per_m2": 9.26, "asymmetry": 0.91, "Vzz_axis": "at 39° to its shortest bond (to Ag)", "isotope": "197Au", "quadrupole_coupling_size_MHz": 122, "highest_NQR_line_MHz": 69.2}, "Au3": {"Vzz_1e21_V_per_m2": -7.26, "asymmetry": 0.24, "Vzz_axis": "along b (towards a neighbouring Au)", "isotope": "197Au", "quadrupole_coupling_size_MHz": 96.0, "highest_NQR_line_MHz": 48.5}, "Au4": {"Vzz_1e21_V_per_m2": 14.6, "asymmetry": 0.65, "Vzz_axis": "at 87° to its shortest bond (to Ge)", "isotope": "197Au", "quadrupole_coupling_size_MHz": 193, "highest_NQR_line_MHz": 103}, "Ge": {"Vzz_1e21_V_per_m2": -5.75, "asymmetry": 0.35, "isotope": "73Ge", "quadrupole_coupling_size_MHz": 27.3, "highest_NQR_line_MHz": 4.5}}}, "structure": {"cell": {"a": 4.757, "b": 2.863, "c": 16.976, "beta": 97.08}, "sites": [["Ag", "1a", 0, 0, 0], ["Ag", "1a", 0.0982, 0, 0.472], ["Ag", "1a", 0.2213, 0, 0.7715], ["Ag", "1a", 0.6869, 0, 0.6781], ["Ag", "1b", 0.0322, 0.5, 0.3205], ["Ag", "1b", 0.4887, 0.5, 0.2249], ["Ag", "1b", 0.5304, 0.5, 0.0644], ["Ag", "1b", 0.6226, 0.5, 0.5262], ["Au", "1a", 0.5563, 0, 0.3758], ["Au", "1a", 0.9733, 0, 0.1671], ["Au", "1b", 0.1651, 0.5, 0.622], ["Au", "1b", 0.7748, 0.5, 0.835], ["Ge", "1a", 0.4522, 0, 0.9223]], "relaxed_in": "r²SCAN", "starting_structure": "a calculated one from the Alexandria database"}, "ground_state": {"method": "r²SCAN", "program": "dft", "energy_above_hull_meV_per_atom": 73, "magnetic_order": "none"}, "notes_on_the_results": {"notes": ["At Au1, a coarser mesh of k-points changes the gradient by 7%.", "At Au3, a coarser mesh of k-points changes the gradient by 6%.", "By Löwdin's projections in the DFT code, Au2's d orbitals hold 9.80 electrons, and dxy + dx²−y² − (dxz + dyz)/2 − dz² is −0.02, with z along the axis of Vzz; Au3's d orbitals hold 9.79 electrons, and dxy + dx²−y² − (dxz + dyz)/2 − dz² is +0.02, with z along the axis of Vzz; Au4's d orbitals hold 9.72 electrons, and dxy + dx²−y² − (dxz + dyz)/2 − dz² is −0.08, with z along the axis of Vzz. These counts move charge from anions to cations, so they compare only between sites with like neighbours, and to about 0.03 electron. A positive imbalance makes Vzz more positive, but uneven p orbitals, which aren't counted, often outweigh it.", "The gradient at Au1, Au2, Au3 and Au4 is less sure than the known error says. Those of linear gold(I) were 11 to 38% too small, and those of square-planar gold(III) up to 1.9 mm/s off, most of all where the measured one is near zero.", "At Ag1, Ag2, Ag3, Ag4, Ag5, Ag6, Ag7, Ag8 and Ge, a coarser mesh of k-points may change the gradient by up to a quarter, or by 0.04 × 10²¹ V/m² where it is small.", "Where the asymmetry is near 1, Vzz's sign and axis say little."]}, "run_times": {"this_property": ["r²SCAN single point with electric field gradients (13 atoms, 840 k-points): 60 s on 16 vCPUs (Intel Xeon).", "r²SCAN single point with electric field gradients on a coarser k-mesh as a check (13 atoms, 420 k-points): 3.7 min on 4 vCPUs (Intel Xeon).", "r²SCAN single point (13 atoms, 420 k-points): 1.7 min on 16 vCPUs (Intel Xeon).", "Together these used 57 vCPU-minutes."]}}